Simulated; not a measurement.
{"material": "amorphous SiO₂/largely crystalline HfO₂ with an oxide layer of 75% Dy and 25% B", "family": "dipole layers between amorphous silica and largely crystalline hafnia", "design": {"dopant": "Dy", "codopant": "B", "share": 25}, "added_cations_1e14_per_cm2": {"B": 1.81, "Dy": 5.44}, "method": "Learned potentials made this structure. NEP89 quenched the two films, and PET-MAD relaxed them, and then, with every mass set to 25 u, melted the middle of the stack at 5000 K, held it at 3200 K for 4.5 ps, cooled it to 1400 K in 9 ps and then to 100 K, and relaxed it. r²SCAN in our DFT code at 500 eV (PAW, Γ point, dipole correction) then relaxed it for up to 12 steps, towards 0.12 eV/Å. Atoms tagged 0 stayed where the potentials put them, and those tagged 2 moved as one body. The undoped stacks' and crystalline oxides' values were calculated beforehand in our DFT code, with the same PAW files. A threshold shift is the vacuum step of a blank, which is the same stack with a layer of HfO₂, less this stack's. The learned potential is poor for open 4f shells, so it melted Y in place of Dy, and only the DFT relaxation tells the two apart. There Dy is trivalent, with its 4f electrons held in the core, so their levels are left out of the gap.", "check_against_measurements": "This method missed its check: for six elements, differences between mean shifts were 0.32 V off, where 0.25 was allowed and predicting no change gives 0.44. That supports a large change's direction, and not its size. The other quantities are unchecked. No measured shift was compared for B. Measured with Dy alone, in other stacks: about −0.25 V from a 1 nm cap, of which an unknown share reached the interface (Van Elshocht et al., Journal of Vacuum Science and Technology B 27, 209, 2009).", "limits": "There is no silicon channel, gate metal or fixed charge, and the layer was put at the interface by hand. The potentials have no explicit long-range electrostatics. PET-MAD's energies favour large dipoles more than r²SCAN's do, so it probably exaggerates differences between layers. The slab's free faces can set its gap. The melt's height is fixed by an assumed volume for each oxide, which the added thickness mostly repeats.", "note": "This is one small glass. Its step scatters from glass to glass by 0.6 to 1.2 V, depending on the layer, so only the mean of many is a prediction. A state's shares are as our DFT code divides it among the atoms, and another division would give other shares.", "caution": "Some of these results are doubtful; see the notes after them.", "zero_of_the_shifts": "The blank only adds HfO₂ to HfO₂, which should shift nothing, yet its vacuum step lies 0.26 ± 0.05 V from that of the stack with no layer, for an unknown cause. So the zero of these shifts is unsure by about that much, and those from the blank were mostly more negative than the measured ones. This layer's mean shift is negative from the blank and positive from the stack with no layer, so the calculation doesn't show which way it moves a threshold.", "threshold_shift_of_all_cells_V": {"mean": -0.259, "standard_error": 0.069, "cells": 128, "mean_from_the_stack_with_no_layer": 0.006}, "r2SCAN": {"vacuum_step_hafnia_less_silica_eV": -2.29, "slab_gap_eV": 3.819, "highest_filled_state_shares": {"O": 0.96, "Si": 0.04, "Hf": 0.0, "Dy": 0.0, "B": 0.0}, "lowest_empty_state_shares": {"O": 0.46, "Si": 0.01, "Hf": 0.51, "Dy": 0.02, "B": 0.0}, "threshold_shift_V": 0.797, "largest_force_left_eV_per_angstrom": 0.058, "dopants": {"B": {"effective_coordination_number": 2.89, "oxygen_bond_angstrom": 1.372, "share_of_its_oxygens_on_Si": 0.5, "share_of_its_oxygens_on_Hf": 0.17}, "Dy": {"effective_coordination_number": 5.16, "oxygen_bond_angstrom": 2.236, "share_of_its_oxygens_on_Si": 0.38, "share_of_its_oxygens_on_Hf": 0.5}}, "Si_O_Si_bridges": 41, "oxygens_on_one_Si": 14, "O_O_bonds": 0}, "HSE06_on_that_structure": {"vacuum_step_hafnia_less_silica_eV": -2.43, "slab_gap_eV": 4.979}, "structure_from_the_learned_potentials": {"cell_angstrom": [10.5, 10.5, 29.0], "elements": "O Si Si O O Si Si O O Si O O Si O O O O O Si O O O O O O O O O Si O O Si O O O Si Si O O O Si O O O Si O O Si O O Si Si Si O Si O O O O Si O O Si Si Si O Si Si O O O O Hf Hf O Hf Hf O O O Hf Hf O O O O O O O O O O Hf O O O Hf Hf Hf O O O O O O Hf O Hf O O O O O O O O O Hf Hf Hf O O O Hf O O O Hf O O Hf Hf Hf O O Hf O O Hf O O Hf O Hf O O Dy O Dy B O O O B Dy Dy O Dy O O O Dy O O", "tags": "10001011111010010011000010101010111011110000100001011100011010100010011012111211221212221212222112122111222112121122222121111112121121222211112211111111111111111111", "positions_angstrom": [[10.198, 10.491, 9.965], [2.773, 7.508, 6.049], [5.548, 6.995, 6.853], [3.584, 1.217, 7.794], [2.992, 0.54, 10.492], [3.217, 6.475, 8.56], [10.057, 5.499, 10.605], [3.77, 0.03, 12.999], [5.337, 1.911, 9.759], [4.848, 10.445, 14.207], [8.253, 2.5, 9.326], [2.497, 7.604, 7.649], [2.512, 10.345, 11.982], [8.548, 8.969, 5.891], [0.393, 4.509, 6.628], [8.69, 9.551, 12.076], [6.854, 7.806, 7.365], [10.115, 5.268, 8.991], [3.721, 1.539, 9.426], [8.173, 1.894, 14.374], [9.142, 8.653, 8.462], [6.147, 5.694, 6.092], [2.276, 0.732, 5.662], [8.913, 0.657, 7.428], [0.177, 3.349, 15.894], [10.33, 0.14, 5.284], [1.186, 0.444, 12.655], [8.212, 4.478, 7.335], [8.818, 0.058, 10.834], [4.796, 1.503, 5.512], [9.877, 3.926, 11.081], [2.027, 4.667, 6.582], [3.067, 6.821, 10.11], [8.992, 1.49, 11.628], [3.408, 3.173, 9.524], [0.05, 9.358, 8.882], [5.029, 3.516, 9.398], [5.344, 8.952, 14.476], [6.676, 5.864, 12.725], [2.278, 8.705, 11.782], [6.69, 4.342, 6.792], [7.545, 0.778, 5.168], [4.416, 7.71, 5.897], [2.776, 3.269, 6.172], [6.175, 4.534, 11.869], [5.593, 3.934, 7.934], [2.401, 5.958, 5.614], [9.656, 5.201, 7.443], [9.346, 6.672, 6.832], [7.394, 3.504, 11.72], [8.824, 0.057, 5.896], [1.212, 2.66, 16.869], [1.775, 7.524, 10.792], [0.867, 8.225, 9.665], [1.202, 10.078, 5.989], [2.55, 5.073, 8.07], [4.798, 6.534, 8.214], [0.88, 6.238, 11.302], [5.561, 4.689, 10.385], [6.364, 1.635, 5.925], [8.854, 6.392, 11.134], [6.475, 1.238, 7.507], [8.642, 2.901, 10.886], [3.366, 1.736, 6.279], [7.773, 1.135, 8.49], [0.888, 9.844, 7.58], [4.322, 4.846, 13.999], [8.456, 7.984, 7.157], [6.737, 3.186, 5.68], [3.554, 6.196, 13.746], [7.615, 0.078, 9.735], [1.851, 8.677, 5.396], [4.274, 2.608, 16.362], [4.555, 2.081, 23.406], [4.766, 9.49, 18.11], [7.878, 3.208, 19.738], [4.415, 2.952, 19.7], [2.804, 0.932, 23.83], [2.274, 6.353, 16.309], [8.219, 4.346, 18.035], [2.801, 9.998, 22.303], [6.307, 9.996, 22.301], [4.978, 3.97, 12.8], [4.554, 3.334, 21.824], [6.356, 4.474, 20.118], [6.306, 8.624, 23.771], [9.804, 8.623, 23.782], [8.065, 8.586, 21.82], [7.944, 9.677, 18.15], [2.802, 6.185, 23.832], [6.344, 9.759, 20.21], [4.554, 0.609, 22.016], [9.802, 4.743, 22.307], [8.054, 5.861, 22.012], [6.305, 0.932, 23.829], [4.762, 4.092, 17.894], [6.31, 0.397, 18.621], [4.554, 7.331, 23.403], [1.028, 8.47, 19.658], [1.046, 8.585, 21.82], [8.056, 3.336, 21.823], [9.83, 9.797, 20.042], [6.18, 7.261, 19.873], [2.728, 9.013, 15.931], [1.053, 0.612, 22.014], [2.801, 4.744, 22.31], [4.553, 5.858, 22.017], [1.281, 3.372, 19.734], [9.709, 0.589, 16.166], [6.306, 3.373, 23.778], [6.323, 2.455, 15.731], [8.056, 0.612, 22.011], [0.19, 7.521, 17.957], [8.087, 6.983, 18.165], [1.053, 3.334, 21.827], [2.8, 8.624, 23.771], [6.304, 6.183, 23.83], [8.056, 2.079, 23.405], [6.304, 4.745, 22.306], [3.064, 10.375, 17.28], [4.555, 8.584, 21.82], [0.33, 2.164, 18.244], [2.804, 9.55, 20.16], [9.737, 0.254, 18.083], [6.224, 1.928, 19.959], [9.726, 4.189, 20.179], [4.542, 1.472, 18.096], [8.056, 7.331, 23.402], [1.165, 9.88, 18.018], [9.8, 3.371, 23.781], [9.684, 5.882, 18.73], [2.905, 5.574, 17.978], [1.051, 7.332, 23.404], [2.992, 4.534, 20.104], [9.801, 6.18, 23.832], [9.804, 9.993, 22.305], [9.804, 0.928, 23.832], [1.052, 5.86, 22.016], [4.384, 8.217, 19.644], [8.147, 1.68, 18.325], [10.076, 8.592, 14.296], [7.97, 8.303, 19.711], [2.804, 3.374, 23.782], [1.053, 2.078, 23.409], [0.976, 5.056, 18.573], [6.085, 0.948, 13.807], [0.838, 7.976, 15.975], [2.182, 1.473, 16.335], [4.195, 7.421, 15.436], [6.835, 1.763, 14.588], [3.617, 3.78, 14.961], [4.356, 0.618, 15.646], [2.458, 3.515, 17.51], [6.795, 5.868, 14.154], [6.332, 5.738, 18.247], [8.676, 7.513, 12.919], [9.73, 7.15, 20.243], [8.665, 2.757, 16.328], [7.902, 6.364, 14.671], [4.559, 6.842, 17.7], [5.694, 5.442, 14.906], [9.87, 0.263, 13.774], [2.701, 2.002, 19.917], [2.639, 7.154, 19.371]]}, "structure_after_r2SCAN": {"cell_angstrom": [10.5, 10.5, 29.0], "elements": "O Si Si O O Si Si O O Si O O Si O O O O O Si O O O O O O O O O Si O O Si O O O Si Si O O O Si O O O Si O O Si O O Si Si Si O Si O O O O Si O O Si Si Si O Si Si O O O O Hf Hf O Hf Hf O O O Hf Hf O O O O O O O O O O Hf O O O Hf Hf Hf O O O O O O Hf O Hf O O O O O O O O O Hf Hf Hf O O O Hf O O O Hf O O Hf Hf Hf O O Hf O O Hf O O Hf O Hf O O Dy O Dy B O O O B Dy Dy O Dy O O O Dy O O", "tags": "10001011111010010011000010101010111011110000100001011100011010100010011012111211221212221212222112122111222112121122222121111112121121222211112211111111111111111111", "positions_angstrom": [[10.179, 10.484, 9.955], [2.773, 7.508, 6.049], [5.548, 6.995, 6.853], [3.584, 1.217, 7.794], [2.928, 0.494, 10.411], [3.217, 6.475, 8.56], [10.041, 5.446, 10.607], [3.776, -0.106, 12.821], [5.304, 1.896, 9.763], [4.848, 10.097, 13.976], [8.269, 2.484, 9.31], [2.497, 7.604, 7.649], [2.469, 10.273, 11.878], [8.548, 8.969, 5.891], [0.393, 4.509, 6.628], [8.598, 9.478, 11.973], [6.854, 7.806, 7.365], [10.115, 5.268, 8.991], [3.694, 1.526, 9.412], [8.098, 1.698, 14.116], [9.142, 8.653, 8.462], [6.147, 5.694, 6.092], [2.276, 0.732, 5.662], [8.913, 0.657, 7.428], [0.067, 2.914, 15.481], [10.33, 0.14, 5.284], [1.177, 0.384, 12.584], [8.212, 4.478, 7.335], [8.771, 0.017, 10.774], [4.796, 1.503, 5.512], [9.916, 3.864, 11.055], [2.027, 4.667, 6.582], [3.052, 6.795, 10.109], [8.987, 1.427, 11.588], [3.375, 3.157, 9.51], [0.05, 9.358, 8.882], [4.994, 3.493, 9.372], [5.3, 8.575, 14.16], [6.544, 5.728, 12.721], [2.222, 8.638, 11.758], [6.69, 4.342, 6.792], [7.545, 0.778, 5.168], [4.416, 7.71, 5.897], [2.776, 3.269, 6.172], [6.156, 4.399, 11.82], [5.593, 3.934, 7.934], [2.401, 5.958, 5.614], [9.656, 5.201, 7.443], [9.346, 6.672, 6.832], [7.429, 3.458, 11.678], [8.824, 0.057, 5.896], [1.075, 2.218, 16.474], [1.733, 7.465, 10.765], [0.848, 8.199, 9.645], [1.202, 10.078, 5.989], [2.55, 5.073, 8.07], [4.798, 6.534, 8.214], [0.857, 6.185, 11.273], [5.53, 4.656, 10.369], [6.364, 1.635, 5.925], [8.805, 6.283, 11.171], [6.475, 1.238, 7.507], [8.68, 2.853, 10.864], [3.366, 1.736, 6.279], [7.773, 1.135, 8.49], [0.888, 9.844, 7.58], [4.25, 4.542, 13.852], [8.456, 7.984, 7.157], [6.737, 3.186, 5.68], [3.53, 5.899, 13.52], [7.566, 0.06, 9.697], [1.851, 8.677, 5.396], [4.172, 2.194, 16.043], [4.348, 1.578, 23.034], [4.596, 9.032, 17.742], [7.653, 2.765, 19.391], [4.199, 2.491, 19.347], [2.597, 0.429, 23.458], [2.11, 5.995, 15.972], [8.022, 3.912, 17.699], [2.595, 9.495, 21.93], [6.1, 9.494, 21.929], [5.02, 3.678, 12.72], [4.347, 2.83, 21.452], [6.142, 4.026, 19.752], [6.1, 8.121, 23.399], [9.598, 8.12, 23.41], [7.858, 8.082, 21.447], [7.749, 9.235, 17.778], [2.595, 5.682, 23.459], [6.144, 9.294, 19.834], [4.348, 0.106, 21.643], [9.595, 4.24, 21.935], [7.847, 5.358, 21.639], [6.098, 0.429, 23.457], [4.584, 3.643, 17.577], [6.118, -0.056, 18.258], [4.347, 6.828, 23.031], [0.83, 7.996, 19.292], [0.839, 8.082, 21.447], [7.85, 2.832, 21.45], [9.621, 9.326, 19.69], [5.993, 6.792, 19.496], [2.578, 8.672, 15.654], [0.846, 0.109, 21.642], [2.594, 4.241, 21.937], [4.346, 5.356, 21.644], [1.071, 2.916, 19.353], [9.511, 0.225, 15.872], [6.099, 2.87, 23.405], [6.207, 2.141, 15.456], [7.85, 0.109, 21.639], [-0.006, 7.071, 17.611], [7.901, 6.544, 17.818], [0.846, 2.831, 21.455], [2.593, 8.121, 23.399], [6.097, 5.68, 23.458], [7.85, 1.576, 23.032], [6.097, 4.242, 21.934], [2.875, 9.997, 17.049], [4.348, 8.081, 21.447], [0.138, 1.738, 17.826], [2.614, 9.092, 19.748], [9.531, -0.19, 17.754], [6.02, 1.47, 19.597], [9.527, 3.721, 19.818], [4.334, 1.035, 17.783], [7.849, 6.828, 23.03], [0.946, 9.428, 17.654], [9.593, 2.868, 23.408], [9.485, 5.438, 18.381], [2.686, 5.133, 17.601], [0.844, 6.829, 23.031], [2.772, 4.053, 19.748], [9.594, 5.676, 23.459], [9.598, 9.49, 21.932], [9.597, 0.425, 23.46], [0.845, 5.357, 21.643], [4.198, 7.728, 19.256], [7.979, 1.232, 18.033], [9.92, 8.382, 14.064], [7.772, 7.846, 19.338], [2.597, 2.871, 23.41], [0.846, 1.575, 23.037], [0.77, 4.605, 18.189], [6.125, 0.546, 13.601], [0.68, 7.649, 15.664], [2.051, 1.03, 15.962], [4.062, 7.136, 15.208], [6.779, 1.472, 14.332], [3.48, 3.471, 14.749], [4.338, 0.198, 15.431], [2.28, 3.07, 17.175], [6.664, 5.686, 14.146], [6.14, 5.288, 17.844], [8.347, 7.464, 12.846], [9.536, 6.679, 19.9], [8.579, 2.383, 16.093], [7.726, 6.24, 14.683], [4.342, 6.424, 17.421], [5.573, 5.152, 14.864], [9.824, 0.095, 13.598], [2.472, 1.525, 19.52], [2.419, 6.676, 19.042]]}, "notes_on_the_results": {"known_limit": "Where our DFT code holds a lanthanide's 4f shell in the core, it uses pslibrary's PAW files with an added f projector. That projector was set by agreement with VASP, so a repeat in VASP isn't wholly independent. "}, "run_times": ["melt and quench of 2 cells with the learned potential PET-MAD, 64 runs (164 atoms): 3,274 to 5,510 s each on 4 vCPUs (AMD EPYC).", "r²SCAN relaxation in our DFT code, 128 runs (164 atoms): 138 to 979 s each on 16 vCPUs (AMD EPYC, Intel Xeon).", "HSE06 single point in our DFT code, 4 runs (164 atoms): 504 to 807 s each on 16 vCPUs (AMD EPYC)."]}